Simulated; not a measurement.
{"formula": "Sc2Rh5ZnB2", "space_group": "P4/mbm", "property": "surface energy and work function", "of": {"face": "(1 0 0)", "terminations": ["Rh, with B at 0.52 Å beneath it as cut", "RhZn, with Rh at 0.65 Å beneath it as cut"]}, "method": {"name": "r²SCAN on a slab", "program": "dft", "known_error": "In our r²SCAN tests, work functions were 0.2 eV too low on average and up to 0.7 (37 faces of 16 crystals), and five elements' mean surface energies within 21% of measurement; compounds' are untested."}, "notes": ["The surface stress is rough: in our test on one face of a metal, it went from 0.8 to 1.9 N/m with the mesh and the thickness.", "The cut breaks 21.3 Sc–Rh (2.76 to 2.92 Å), 14.2 Rh–Rh (2.71 to 2.99 Å), 14.2 Rh–Zn (2.60 Å), 7.1 Rh–B (2.25 Å) and 7.1 Sc–B (2.83 Å) bonds per nm², for the two new faces together.", "The slab's two sides differ, so its energy and stress are their means, and any pair of numbers is in the order of the terminations.", "The slab is bare and stoichiometric. A learned potential (PET-OMat) chose its cut and starting positions, from which r²SCAN relaxed it, with its middle held. A reconstruction may have been missed, and no other thickness was tried."], "values": {"mean_surface_energy_J_per_m2": 2.27, "work_function_eV": [4.31, 3.85], "mean_tensile_surface_stress_averaged_over_directions_N_per_m": 1.5, "outer_atoms_move_out_from_slab_middle_A": [{"Rh": -0.25}, {"Rh": -0.07, "Zn": -0.12}]}, "structure": {"cell": {"a": 9.277, "c": 3.038}, "sites": [["Sc", "4g", 0.1754, 0.6754, 0], ["Rh", "2c", 0, 0.5, 0.5], ["Rh", "8j", 0.0705, 0.2169, 0.5], ["Zn", "2a", 0, 0, 0], ["B", "4g", 0.374, 0.874, 0]], "relaxed_in": "r²SCAN", "starting_structure": "a calculated one from the Materials Cloud three-dimensional crystals database, as copied in the data set Massive Atomic Diversity", "slab": {"atoms": 40, "thickness_A": 18.6, "surface_cell": {"a": 3.04, "b": 9.28, "gamma": 90.0}}}, "ground_state": {"method": "r²SCAN", "program": "dft", "energy_above_hull_meV_per_atom": 0, "magnetic_order": "none"}, "notes_on_the_results": {"notes": ["Another cut of this face gives 2.32 J/m², as the mean of its two sides."]}, "run_times": {"this_property": ["The learned potential PET-OMat, first guess at the structure, which DFT may not use (20 atoms): 8 s on 4 vCPUs (Intel Xeon).", "The learned potential PET-OMat, screening and relaxations of candidate slabs, 3 runs (at most 112 atoms): from 55 s (1 face) to 2.2 min (9 faces) on 16 vCPUs, summing to 4.1 min.", "r²SCAN relaxation in a fixed cell, 2 runs (40 atoms, 36 k-points, cell with vacuum, 4 steps): 3.4 to 5.8 min each on 4 vCPUs (Intel Xeon).", "r²SCAN relaxation in a fixed cell, 4 runs (cell with vacuum): from 59 s (40 atoms, 48 k-points, 4 steps) to 6.7 min (60 atoms, 24 k-points, 5 steps) on 16 vCPUs (Intel Xeon), summing to 11 min.", "r²SCAN single point (40 atoms, 90 k-points, cell with vacuum): 5 s on one H100 GPU.", "r²SCAN single point, 4 runs: from 82 s (20 atoms, 864 k-points) to 4.8 min (40 atoms, 90 k-points, cell with vacuum) on 4 vCPUs, summing to 12 min.", "r²SCAN single point, 4 runs (cell with vacuum): from 1.8 min (40 atoms, 108 k-points) to 2.8 min (60 atoms, 54 k-points) on 16 vCPUs, summing to 8.7 min.", "Together these used 7.7 vCPU-hours and 5 s of an H100.", "These runs were for 6 cuts of its faces together."]}}